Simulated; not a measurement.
{"compound": "Nb(NMe2)4Cl", "formula": "C8H24ClN4Nb", "g_per_mol": 304.7, "ligands_with_charges_guessed_from_their_bond_lengths": {"NMe2": "C[N-]C, bound by 1 N in the start", "Cl": "[Cl-], bound by 1 Cl in the start"}, "crystal": "This packing is hypothetical. The start is the measured structure of Ta(NMe2)4Cl (at 173 K, Chen et al., 2009, doi:10.1021/om800362t; COD 4068254), with its Ta replaced by Nb. A real crystal of the compound, if there is one, may pack or join in another way, which would probably make it less volatile. As it's used here, it's in P2_1/c and is made of molecules, with 4 C8H24ClN4Nb in a primitive cell.", "method": "Plane-wave PAW DFT in VASP 6.6.1, at 520 eV, without spin–orbit coupling. rev-vdW-DF2 relaxed the crystal, with its cell and in its starting symmetry unless a mode at Γ proved clearly unstable, and the free molecule. r²SCAN-D4, r²SCAN+rVV10 and, in all but the dearest crystals, PBE0-D4 are single points on those structures. The compound is taken to stay this crystal and to evaporate whole: melting, other crystal forms, the loss of a ligand and decomposition weren't calculated, so a value doesn't show that it can be sublimed. Each molecule is in a cube that keeps it over 9 Å from its images, with a dipole correction. The crystal's k-mesh is 2×2×1 for its energies, in a primitive cell of 8.5×11.5×14.6 Å, and repeats over at least 10.5 Å for its relaxation. PBE0's exact exchange is cut off at 7 Å in both phases. No larger or smaller molecule was tried in the vapour. Its vibrations weren't calculated, so it has no vapour pressure, and the crystal's stability is untested.", "known_errors": ["In a check against measurements, rev-vdW-DF2 met our marks for enthalpies and temperatures, but missed our mark for changes between like compounds. They're mostly halides, carbonyls, cyclopentadienyls and β-diketonates, with no amide or alkoxide. Some vibrations, single points and gases' shapes were redone after its first scores.", "On 69 measured crystals the enthalpy's mean error was 13% in rev-vdW-DF2, 13% in r²SCAN-D4, 19% in r²SCAN+rVV10 and 11% in PBE0-D4, with biases of +8%, +3%, +17% and +3%. Part of that is the measurements', as two of one compound differ by 13% on average, in the 39 that have several. In rev-vdW-DF2 the change between 92 like pairs was off by 14 kJ/mol (81% of its mean size), with the right sign in 40 of the 53 changes of 10 kJ/mol or more.", "On 29, the kelvins at which a measured pressure is reached were off by 8%, 12%, 8% and 12%, in that order of methods, and the pressures by a mean 1.0, 1.6, 1.0 and 1.7 powers of ten. For the 16 metal-organics, hypothetical packings included, log10 of the calculated pressure over the measured one averaged +1.2, +1.9, +0.1 and +2.4, and 9 M(acac)3's entropies of sublimation were 12 to 20% too high, which r²SCAN+rVV10's high enthalpies offset.", "Hypothetical packings were off by 24% in 25 enthalpies and 15% in 6 temperatures, in rev-vdW-DF2. The worst temperature, ZrBr4's, was off by -44%.", "A second DFT program, our DFT code, repeated 44 early crystals' static energies on the same structures. It differed by a mean 1.5% in r²SCAN+rVV10, but was always lower in rev-vdW-DF2: by 4 to 7% for compounds with carbon, and by up to 18% for halides.", "In small crystals, 680 eV (six tested) or finer grids (five) moved the static energies by 0.6% at most. Another 3 Å on the least vacuum and the mesh's least repeat (eleven) moved them by up to 0.3%, or 2% in SbI3. A larger cell for the vibrations moved six crystals' entropies by up to 1.6%, and their lowest optical modes by up to 7%, but in 39 whose first cell had forces of over 0.04 eV/Å it moved the entropy by up to 6%, and in 17 of those a low mode by 10 to 58%. ", "For a random 30 early molecules of over 35 atoms, a longer search of the gas's shapes, from another seed, gained at most 0.6 kJ/mol (0.3% of the static energy). "], "spin": {"net_unpaired_electrons": "0", "about": "No other spin of the crystal's own molecule was calculated."}, "sublimation": [{"change": "Nb(NMe2)4Cl, crystal → Nb(NMe2)4Cl, gas", "static_energy_kJ_per_mol": {"rev-vdW-DF2": 104.3, "r²SCAN-D4": 93.8, "r²SCAN+rVV10": 108.4, "PBE0-D4": 87.7, "range": "20.7 kJ/mol, 21% of their mean size"}, "enthalpy_at_298_K_kJ_per_mol_guessed_as_2RT_less": {"rev-vdW-DF2": 99.4, "r²SCAN-D4": 88.8, "r²SCAN+rVV10": 103.4, "PBE0-D4": 82.8, "range": "20.6 kJ/mol, 22% of their mean size"}}], "parts_of_the_first_static_energy_kJ_per_mol": {"parting_the_rigid_molecules_in_rev-vdW-DF2": 108.4, "their_relaxing_in_the_gas_in_rev-vdW-DF2": -4.1, "the_D4_term_of_r²SCAN-D4": 55.6, "the_D4_term_of_PBE0-D4": 89.0}, "in_rev-vdW-DF2": {"mean_bonds_Å": {"relaxed_crystal": {"Nb–Cl": 2.532, "Nb–N": 1.999}, "gas": {"Nb–Cl": 2.477, "Nb–N": 2.002}}, "crystal": {"density_g_per_cm3": 1.441, "short_contacts_between_molecules_Å": {"Cl···H": 2.65, "H···H": 2.16, "C···H": 2.89}, "space_group": "P2_1/c", "hall_symbol": "-P 2ybc", "cell_Å_and_degrees": [8.52, 11.488, 15.382, 90.0, 111.175, 90.0], "fractional_sites": "Nb 0.6935 0.2870 0.8789; Cl 0.6013 0.4977 0.8689; N 0.7420 0.3079 0.7640; N 0.4698 0.2459 0.8846; N 0.8820 0.3238 0.9980; N 0.7517 0.1154 0.8795; C 0.8978 0.3553 0.7612; C 0.6159 0.2854 0.6728; C 0.3547 0.1609 0.8247; C 0.3960 0.3078 0.9427; C 0.8833 0.4117 0.0667; C 0.0442 0.2640 0.0268; C 0.7280 0.0379 0.9487; C 0.8269 0.0520 0.8226; H 0.9488 0.3005 0.7182; H 0.9937 0.3615 0.8318; H 0.8771 0.4440 0.7306; H 0.5810 0.3674 0.6323; H 0.5011 0.2474 0.6785; H 0.6627 0.2235 0.6325; H 0.4145 0.1095 0.7850; H 0.3092 0.1002 0.8669; H 0.2417 0.2037 0.7740; H 0.2863 0.3606 0.8997; H 0.4854 0.3678 0.9914; H 0.3516 0.2452 0.9836; H 0.9268 0.3731 0.1376; H 0.7580 0.4496 0.0515; H 0.9723 0.4827 0.0682; H 0.1479 0.3280 0.0420; H 0.0668 0.2128 0.0915; H 0.0500 0.2041 0.9723; H 0.6587 0.9582 0.9153; H 0.6575 0.0815 0.9869; H 0.8507 0.0090 0.0001; H 0.9510 0.0148 0.8659; H 0.8457 0.1095 0.7701; H 0.7452 0.9786 0.7857"}, "gas": {"Nb(NMe2)4Cl": {"search": "The learned potential OrbMol-v2 relaxed 32 shaken starts, with any groups turned, and no other isomer tried. DFT relaxed the shape that it has in the crystal's start, and the potential's lowest. They ended within 0.3 kJ/mol.", "ligand_atoms_at_bonding_distance": "Nb has 1 Cl and 4 N", "dipole_D": 3.98, "structure_Å": "Nb -0.041 0.040 0.035; Cl -1.400 1.348 1.639; N 1.359 1.458 0.091; N -1.544 0.070 -1.239; N 0.124 -1.425 1.381; N 1.027 -1.015 -1.357; C 1.789 2.137 1.303; C 1.929 2.057 -1.104; C -1.738 1.143 -2.190; C -2.637 -0.876 -1.163; C 0.271 -1.235 2.816; C -0.043 -2.830 1.041; C 2.400 -1.389 -1.045; C 0.648 -1.541 -2.653; H 2.895 2.172 1.353; H 1.415 1.624 2.199; H 1.407 3.176 1.339; H 1.568 3.096 -1.247; H 1.663 1.471 -1.995; H 3.034 2.100 -1.034; H -0.865 1.815 -2.203; H -1.891 0.758 -3.218; H -2.622 1.751 -1.915; H -3.563 -0.371 -0.826; H -2.412 -1.674 -0.437; H -2.838 -1.349 -2.145; H 0.443 -0.180 3.061; H 1.121 -1.834 3.199; H -0.643 -1.551 3.356; H 0.799 -3.434 1.434; H -0.974 -3.241 1.482; H -0.087 -2.966 -0.048; H 2.515 -2.492 -1.001; H 2.710 -0.974 -0.076; H 3.102 -1.022 -1.822; H -0.383 -1.257 -2.900; H 0.719 -2.650 -2.679; H 1.319 -1.166 -3.454"}}}, "run_times": ["r²SCAN single point on a molecule, to choose its spin, in VASP (38 atoms): 68 s on 16 vCPUs (AMD EPYC).", "rev-vdW-DF2 relaxation of a crystal and its cell in VASP (152 atoms): 1,048 s on 16 vCPUs (AMD EPYC).", "single points on a crystal, up to r²SCAN+rVV10, in VASP (152 atoms): 465 s on 16 vCPUs (Intel Xeon).", "single points on a crystal, up to PBE0, in VASP (152 atoms): 2,015 s on 16 vCPUs (AMD EPYC).", "rev-vdW-DF2 single point on a molecule in its crystal's shape, in VASP (38 atoms): 122 s on 16 vCPUs (AMD EPYC).", "a search of a molecule's shapes, with the learned potential OrbMol-v2 (38 atoms): 127 s on 8 vCPUs (AMD EPYC).", "rev-vdW-DF2 relaxation of a molecule in VASP, 2 runs (38 atoms): 653 to 813 s each on 16 vCPUs (AMD EPYC).", "single points on a molecule, up to r²SCAN+rVV10, in VASP (38 atoms): 308 s on 16 vCPUs (AMD EPYC).", "single points on a molecule, up to PBE0, in VASP (38 atoms): 182 s on 16 vCPUs (AMD EPYC)."]}